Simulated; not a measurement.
{"film": "amorphous Ga–Zn oxide (Ga:Zn = 5:1)", "defect": "two H in an oxygen vacancy", "method": "Plane-wave PAW DFT in VASP 6.6.1, with the potentials In_d, Ga_d_GW, Zn, O and H, at 450 eV, in a periodic amorphous cell of about 72 metal atoms, made self-consistent at the one k-point (¼, ¼, ¼). Each run begins with a rough one in PBEsol, which in a charged cell gives a BRMIX warning, as it starts from neutral atoms. Every run is a single point at a structure that r²SCAN relaxed in our DFT code, in a cell that a learned potential had quenched. A defect's structure is a minimum from a search about one site. It needn't be the lowest there, nor its charge the stable one. The cell has one defect for about 100 O, and a uniform background cancels any charge. Its O are matched to the perfect film's by the least movement, which also names any vacant site, and a distance from the defect is from the nearest of that site and its H. r²SCAN and LAK are meta-GGAs, and HSE06 is a screened hybrid. A shift is a core electron's binding energy, as XPS sees it, less its element's mean in the perfect cell. An initial-state shift has no hole, and is that of the depth of r²SCAN's 1s level, for the metals too. A shift with the hole comes from the cost in total energy of taking an electron from one atom's O 1s, In 3d, Ga 2p or Zn 2p shell and out of the cell, while the valence electrons relax, without spin, and the atoms and the other core electrons are held. That cost less the 1s level's depth is set against its mean over eight O, or two atoms of that metal, drawn at random from the perfect cell, and the difference is added to the initial-state shift. A defect's cell is aligned with the perfect one on the levels of the half of the atoms that lie furthest from the defect. The atoms described are any hydroxyl's O, the nearest metal to any H on metal and, where electrons are trapped, the nearby metal or pair of metals whose spheres gain most s electrons in r²SCAN. Beside an H, those must also match the metals that hold the electrons in our DFT code. If that leaves no O or no metal, the most changed one is added, which is that within 4 Å whose 1s level the defect moves most, up or down. In, Ga and Zn count as bonded to O within 2.65, 2.35 and 2.5 Å, and to H within 2.45, 2.2 and 2.25, and H to O within 1.3.", "film's_making": "The film is modelled by 8 cubic, periodic and stoichiometric cells of 174 atoms, with no surface and no hydrogen of their own. A learned potential cooled each from a melt, at 10 K/ps from 1,900 to 700 K, at no pressure. r²SCAN relaxed the cells to zero pressure, though a cube keeps a shear stress of about 1 GPa, and aged them: it put a vacancy (neutral, and +2) or a proton at each O, or a hydride beside each metal atom, relaxed, undid that and relaxed again, and kept any form that was over 0.04 eV lower with no O–O or metal–metal bond. A wider search can still find lower ones. A sputtered or ALD film isn't made so, and its structure may differ.", "known_errors": "An initial-state shift can have the wrong sign beside a defect: in our first 450 or so defects, r²SCAN's hole added 0.4 to 1.0 eV at a hydroxyl, and took 0.3 to 1.0 eV from a metal with trapped electrons, 0.2 ± 0.1 from a hydride's metal and 0.1 ± 0.2 from an O beside a vacancy. Beside a charged defect that was alone, with no free carriers, the shifts would be roughly 0.2 eV higher for each positive charge and lower for each negative one, which can be 100% of them, and that isn't added. The few drawn atoms leave the zero of the shifts with a hole unsure by about 0.04 eV, or 8% of a shift of 0.5 eV. In five defects' cells, a cutoff of 600 eV or four k-points moved r²SCAN's shifts by at most 0.01 eV, or 2% of their mean size. Between gases, such shifts were within about 5% of those of PySCF with all electrons, though each metal had only two or three gases. No larger cell was tried, and no second code has repeated a film.", "lab_check": "Against hydroxyls' measured O 1s shifts in eight crystalline hydroxides and oxyhydroxides, r²SCAN's were 14% (0.16 eV) off on average, mostly too small, which passes our bar of 25%. LAK's and HSE06's were 12% off. In amorphous InGaZnO₄, ZnGa₂O₄ and ZnAl₂O₄, seven separations of O 1s from a metal's line, less the same in that metal's own oxide, were 92% (0.23 eV) off in r²SCAN, which misses that bar, though the sources themselves scatter by 0.1 to 0.3 eV. The shifts of metal–metal bonds in GaSe and InSe had the right sign and were 33% too small, but are too few for a test. No shift at a vacancy or a hydride was checked.", "series": "XPS shifts: pairs of H in oxygen vacancies in amorphous Ga–Zn oxide (Ga:Zn = 5:1)", "cell": {"name": "cell 8, site 132", "atoms_with_no_defect": "Ga60 Zn12 O102", "side_Å": 12.8, "film's_density_g/cm³": 5.2}, "charge": "0", "hydrogen_is": "two H on metals", "metals_about_the_vacant_site_in_the_perfect_film": "Ga3", "atoms_within_4_Å_of_the_defect_or_described_below,_by_their_numbers_in_this_cell,_xyz_in_Å": "the vacant site: 0.33 0.03 0.05; H 173: 0.00 0.00 0.00; H 174: 2.36 0.99 0.80; Ga 39: -0.78 1.08 -0.93; Ga 50: 2.34 -0.50 0.00; Zn 70: 2.61 0.69 2.49; Ga 59: -0.17 -1.19 1.76; O 164: 1.70 -1.19 1.66; O 155: 2.67 3.49 0.98; O 166: 2.97 0.46 -1.61; O 104: 1.63 -1.75 -1.34; O 135: -2.50 1.09 -0.24; O 144: -1.82 -0.43 2.08; O 119: 5.13 1.42 0.34; O 131: 4.09 -1.16 0.04; O 130: -0.02 2.72 -0.96; O 74: -1.08 0.49 -2.66; Zn 66: 4.08 3.06 -0.36; O 77: -0.31 -2.80 0.86; O 141: 4.00 1.93 3.05; O 87: 0.93 1.23 3.40; Ga 49: 0.27 -2.89 -0.89; Ga 11: 0.97 3.64 0.25; Ga 56: 4.94 0.20 -1.03; Ga 6: 3.28 3.59 2.72; O 134: -1.23 -2.57 -1.92; Ga 19: -3.16 0.70 1.45; O 116: 2.80 -0.70 4.10; Ga 21: 0.38 2.96 3.30; Ga 58: 2.60 -0.93 -2.81; O 138: -0.12 3.73 1.75; Ga 27: -1.79 -1.13 -3.19; O 98: 3.09 3.57 -1.98; O 146: -0.17 -1.24 3.68", "atoms": [{"line": "O 1s of atom 104", "is": "the most changed O within 4 Å", "neighbours_(and_how_many_O_each_metal_has)": "Ga at 1.83 Å (4 O), Ga at 1.94 Å (5 O), Ga at 1.96 Å (4 O)", "from_the_defect_Å": 2.61, "in_the_perfect_film": "Ga at 1.83 Å (4 O), Ga at 1.92 Å (5 O), Ga at 1.93 Å (5 O)", "moved_from_there_Å": 0.26, "initial-state_shift_in_r²SCAN_eV": 0.47, "of_which_the_change_from_the_perfect_film_eV": 0.25, "shift_with_the_hole_eV": {"r²SCAN": 0.45, "LAK": 0.48, "HSE06": 0.47}}, {"line": "Ga 2p of atom 39", "is": "the nearest metal to an H on metal", "neighbours": "O at 1.81, 1.85 and 1.85 Å; H at 1.62 Å; nearest metal Ga at 3.09 Å", "from_the_defect_Å": 1.62, "in_the_perfect_film": "O at 1.81, 1.84, 1.85 and 1.86 Å; nearest metal Ga at 3.09 Å", "moved_from_there_Å": 0.05, "initial-state_shift_in_r²SCAN_eV": -0.07, "of_which_the_change_from_the_perfect_film_eV": 0.37, "shift_with_the_hole_eV": {"r²SCAN": -0.24, "LAK": -0.22, "HSE06": -0.24}}, {"line": "Ga 2p of atom 50", "is": "the nearest metal to an H on metal", "neighbours": "O at 1.87, 1.92, 1.96 and 1.97 Å; H at 1.69 Å; nearest metal Zn at 2.77 Å", "from_the_defect_Å": 1.69, "in_the_perfect_film": "O at 1.90, 1.92, 1.92, 1.93 and 1.96 Å; nearest metal Ga at 2.76 Å", "moved_from_there_Å": 0.27, "initial-state_shift_in_r²SCAN_eV": 0.15, "of_which_the_change_from_the_perfect_film_eV": 0.11, "shift_with_the_hole_eV": {"r²SCAN": -0.07, "LAK": -0.02, "HSE06": -0.05}}], "other_atoms_within_4_Å": {"columns": "the atom (and its neighbours), its distance from the defect in Å, its initial-state shift in r²SCAN, and the change in that from the perfect film, in eV", "rows": ["Zn 70 (4 O and 1 H, was 4 O) 1.74 0.41 0.01", "Ga 59 (4 O and 1 H, was 5 O) 2.13 0.48 0.43", "O 164 (Ga2Zn2) 2.44 0.08 -0.12", "O 155 (Ga2Zn) 2.53 0.03 -0.22", "O 166 (Ga4, was Ga3) 2.53 -0.14 -0.07", "O 135 (Ga3) 2.74 -0.16 0.01", "O 144 (Ga3) 2.80 0.23 0.24", "O 119 (Ga2Zn) 2.84 -0.47 -0.03", "O 131 (Ga3) 2.86 -0.11 0.18", "O 130 (Ga2Zn) 2.88 -0.42 0.09", "O 74 (Ga3) 2.91 -0.06 0.04", "Zn 66 (4 O) 2.93 -0.21 -0.08", "O 77 (Ga2Zn) 2.94 0.12 0.22", "O 141 (Ga2Zn) 2.95 -0.17 -0.22", "O 87 (Ga2Zn) 2.98 -0.19 0.08", "Ga 49 (4 O) 3.04 0.20 0.18", "Ga 11 (4 O) 3.04 -0.28 0.04", "Ga 56 (5 O) 3.26 0.11 0.03", "Ga 6 (4 O) 3.37 -0.07 -0.15", "O 134 (Ga3Zn) 3.44 0.48 0.05", "Ga 19 (5 O) 3.54 -0.15 0.08", "O 116 (Ga2Zn2) 3.74 0.47 0.07", "Ga 21 (4 O) 3.75 0.03 0.04", "Ga 58 (5 O) 3.77 0.37 0.04", "O 138 (Ga2Zn) 3.82 -0.01 0.03", "Ga 27 (5 O) 3.83 -0.11 0.02", "O 98 (Ga2Zn) 3.86 -0.40 -0.03", "O 146 (Ga4) 3.88 0.57 0.14"]}, "initial-state_shifts_in_r²SCAN_of_the_cell's_101_O": {"mean_change_from_the_perfect_film_of_the_18_within_4_Å_eV": 0.04, "greatest_eV": {"here": 0.95, "at_the_same_sites_in_the_perfect_film": 0.89}, "number_over_+0.8_eV": {"here": 1, "at_the_same_sites_in_the_perfect_film": 2}}, "mean_seconds_for_one_hole_on_16_vCPUs,_with_the_last_two_starting_from_r²SCAN's_orbitals": {"the start in PBEsol": 265, "r²SCAN": 312, "LAK": 335, "HSE06": 2781}, "run_times": ["r²SCAN ground state, with core levels and field gradients, in VASP, 2 runs (174 to 175 atoms): 604 to 838 s each on 16 vCPUs (AMD EPYC, Intel Xeon).", "single points with a core hole in r²SCAN, then LAK, then HSE06, in VASP, 3 runs (175 atoms): 3,121 to 4,020 s each on 16 vCPUs (AMD EPYC, Intel Xeon).", "LAK ground state, with core levels and field gradients, in VASP (175 atoms): 584 s on 16 vCPUs (Intel Xeon).", "HSE06 ground state, with core levels and field gradients, in VASP (175 atoms): 4,439 s on 16 vCPUs (AMD EPYC)."]}